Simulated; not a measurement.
{"material": "amorphous Si₉₅N₅ at 2.297 g/cm³", "nominal_atomic_percent": {"N": 5.0, "Si": 95.0}, "how_its_cells_were_made": "Learned potentials (NEPs) cooled 6 melts of about 99 atoms (starting temperature 1900 to 2200 K) at 3.3 to 240 K/ps, at the stated density. Of several coolings of each, the amorphous one of lowest energy was annealed by the learned potential PET-MAD. The amorphous ones were 4 from NEP89 and 2 from the NEP fitted to PBEsol. VASP, in r²SCAN+rVV10 without spin, then relaxed each glass's atoms at 0 K. Springs hindered gas molecules from forming while it was hot. The density is an input. So fast a quench leaves far more dangling bonds than a real film has, and the composition may really crystallise or unmix.", "cell": "Number 6 of 6. One cell's values scatter about the glass's.", "atoms_in_the_cell": {"N": 6, "Si": 95}, "structure": {"method": "A learned potential's quench, last relaxed in r²SCAN+rVV10 by our DFT code.", "cubic_cell_side_angstrom": 12.577, "positions_angstrom": {"N": [[5.06, 2.78, 11.62], [10.56, 3.06, 7.7], [9.06, 0.97, 2.61], [10.45, 0.92, 0.18], [2.07, 8.03, 2.41], [4.88, 4.81, 3.02]], "Si": [[2.52, 0.23, 9.97], [5.39, 2.2, 8.48], [11.32, 0.09, 11.48], [2.04, 4.58, 11.72], [11.08, 3.68, 10.95], [0.88, 7.38, 9.37], [5.53, 7.3, 5.22], [6.27, 5.38, 2.12], [10.85, 0.41, 5.46], [8.22, 3.64, 0.85], [12.32, 10.34, 3.5], [10.51, 9.3, 10.57], [1.17, 7.86, 5.47], [6.63, 9.77, 2.65], [7.78, 11.56, 12.51], [2.72, 6.34, 10.34], [4.31, 0.25, 0.64], [9.39, 5.78, 0.89], [5.35, 5.86, 12.48], [4.23, 3.34, 2.29], [0.95, 0.98, 11.47], [10.41, 2.65, 0.36], [6.97, 0.51, 10.86], [1.84, 9.76, 2.59], [5.45, 9.65, 4.67], [7.69, 2.08, 2.59], [4.93, 7.48, 7.48], [8.97, 9.91, 7.25], [10.32, 6.06, 3.09], [5.65, 10.89, 0.75], [0.7, 4.4, 6.54], [7.31, 3.74, 9.53], [11.77, 3.0, 2.4], [10.65, 10.6, 8.67], [3.71, 9.46, 7.61], [6.6, 9.52, 10.07], [1.68, 9.5, 8.87], [10.91, 4.47, 6.65], [5.47, 1.36, 2.4], [8.52, 7.57, 7.53], [8.88, 10.02, 3.32], [4.68, 1.23, 10.78], [1.15, 0.81, 8.02], [6.91, 5.9, 10.65], [10.25, 0.2, 9.33], [2.48, 9.86, 5.7], [4.09, 3.86, 12.57], [1.9, 6.72, 3.57], [1.93, 7.87, 0.68], [7.68, 0.84, 6.23], [11.24, 7.16, 10.06], [9.02, 11.45, 5.37], [7.98, 0.46, 8.7], [6.51, 7.59, 1.74], [9.66, 3.86, 9.04], [1.58, 3.05, 8.26], [1.36, 10.38, 0.21], [6.68, 7.5, 8.98], [9.21, 4.88, 4.94], [0.61, 5.89, 0.49], [1.32, 11.82, 6.29], [4.26, 0.55, 4.29], [10.07, 1.88, 3.79], [8.14, 2.79, 4.79], [7.16, 10.88, 8.31], [12.5, 10.27, 7.35], [7.93, 6.82, 5.42], [1.93, 0.19, 0.92], [3.95, 5.7, 4.21], [8.39, 9.46, 11.55], [2.75, 2.32, 3.8], [11.27, 1.42, 7.64], [0.91, 1.37, 2.74], [10.18, 6.08, 8.27], [11.69, 8.94, 5.35], [10.65, 10.59, 1.88], [7.94, 7.31, 12.46], [11.17, 5.79, 11.92], [3.87, 7.59, 11.95], [0.22, 12.41, 4.37], [11.61, 10.42, 12.3], [0.73, 3.11, 10.5], [6.87, 2.76, 11.6], [0.02, 5.3, 2.71], [3.49, 5.86, 8.19], [9.66, 8.02, 4.3], [4.72, 9.7, 11.45], [5.38, 10.93, 6.83], [2.82, 3.98, 5.47], [2.62, 10.61, 10.75], [3.74, 3.64, 7.64], [5.34, 0.67, 6.44], [3.58, 10.81, 3.84], [9.54, 12.54, 1.3], [1.39, 6.47, 7.31]]}}, "density": {"method": "It's an input.", "g_per_cm3": 2.3}, "pressure": {"method": "The static pressure at that density, in r²SCAN+rVV10 by our DFT code.", "known_error": "It was within 1.5 GPa of VASP's in 19 films. It depends on the quench, and isn't a prediction of a deposited film's stress.", "gpa": -0.9}, "thermal_conductivity": {"method": "Calculated by the harmonic theory of Allen and Feldman, in r²SCAN+rVV10 without spin, by our plane-wave PAW DFT code. That relaxed the cell's atoms again at its volume, to 0.003 eV/Å, and found its force constants by perturbation theory, at 500 eV and the k-point (¼, ¼, ¼). They were interpolated to 4×4×4 wavevectors. The long-ranged forces of the Born charges are left out in this cell, where the filled and empty levels at that k-point, which may be a defect's, lie within 0.5 eV, and the levels there are smeared by 0.05 eV. A mode's diffusivity sums its couplings to the others by the heat flux, and we gave that sum's delta function a Gaussian's standard deviation of 1.1 meV, which is four spacings of the lower half of the modes. The modes have Bose–Einstein statistics, and the structure is frozen at every temperature. Anharmonicity, the long free paths of sound waves, any electrons' heat and a film's interfaces are left out.", "known_error": "It failed its check, and can read far too low. For 17 films of silicon nitride, silicon and carbon at room temperature, it gave a median 0.7 of the measured value, and 0.4 to 1.0 for eight in ten. It told them apart no better than one constant does. Hydrogenated silicon came out at a third of the measured value, and a bulk diamond-like carbon at under a tenth. Three carbon films read 0.8 to 1.5 at room temperature, and 0.4 to 0.9 at 100 K.", "cautions": ["Some of these results are doubtful; see the notes after them."], "at_300_k_w_per_m_k": 0.739, "along_x_y_and_z_at_300_k_w_per_m_k": [0.704, 0.748, 0.764], "by_temperature_w_per_m_k": {"100 K": 0.451, "150 K": 0.588, "200 K": 0.665, "250 K": 0.711, "300 K": 0.739, "400 K": 0.77, "500 K": 0.785, "600 K": 0.794}, "notes_on_the_results": {"cautions": ["In this cell, halving or doubling the Gaussian changes the value at 300 K by 11%.", "In this cell, halving or doubling the Gaussian changes the value at 100 K by 17%."]}}, "run_times": ["r²SCAN+rVV10 relaxation, perturbation theory and Allen–Feldman sums in our DFT code (101 atoms): 1,570 s on 16 vCPUs (AMD EPYC)."]}